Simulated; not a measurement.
{"formula": "VNi2Ru", "space_group": "I-4m2", "property": "Mössbauer parameters", "of": {"nucleus": "99Ru"}, "method": {"name": "r²SCAN", "program": "dft", "known_error": "In our tests its isomer shifts missed 11 measured ones by 0.06 mm/s on average, of a range of 1.9."}, "notes": ["The parameters are for atoms at rest. Velocities are for the γ ray of 89.4 keV. The coupling is eQVzz, for the excited level's tabulated quadrupole moment Q of +231 mb (Stone, IAEA, INDC(NDS)-0833, 2021).", "The hyperfine field rests on the calculated magnetic order, leaves out its orbital and dipolar parts, which can be as large, and isn't given as a value. In our tests on two oxides, with parallel spins, it was 0.9 and 2.9 times the measured one.", "The isomer shift is against Ru metal, from the density at the nucleus by a straight line that is fitted to the measured shifts of 11 sites. Four of those are complex ions, which we calculated in salts of our own choice. We haven't compared this nucleus's calculated couplings with measured ones.", "The gradients are those of the magnetic state, whose order, uneven filling of the orbitals or slight distortion can give a site a gradient or an asymmetry that the structure's symmetry forbids."], "caution": "The crystal's structure or ground state is in some doubt; see the notes after the results.", "structure": {"cell": {"a": 3.674, "c": 7.049}, "sites": [["V", "2a", 0, 0, 0], ["Ni", "2b", 0, 0, 0.5], ["Ni", "2c", 0, 0.5, 0.25], ["Ru", "2d", 0, 0.5, 0.75]], "relaxed_in": "r²SCAN", "starting_structure": "a calculated one from the Alexandria database"}, "values": {"sites": {"Ru": {"isomer_shift_mm_per_s": 0.07, "quadrupole_coupling_mm_per_s": 0.26, "Vzz_1e21_V_per_m2": 3.32, "asymmetry": 0, "Vzz_axis": "along c", "contact_hyperfine_field_T": null}}}, "ground_state": {"method": "r²SCAN", "program": "dft", "energy_above_hull_meV_per_atom": 77, "magnetic_order": "ferrimagnetic"}, "notes_on_the_results": {"notes": ["At Ru the calculation gives a contact hyperfine field of −3.1 T, counted as positive along the crystal's net spin moment.", "By Löwdin's projections, Ru's d orbitals hold 7.44 electrons, and dxy + dx²−y² − (dxz + dyz)/2 − dz² is +0.02, with z along the axis of Vzz. These counts move charge from anions to cations, so they compare only between sites with like neighbours, and to about 0.03 electron. A positive imbalance makes Vzz more positive, but uneven p orbitals, which aren't counted, often outweigh it.", "The remaining notes are on the crystal's structure and ground state.", "DFT often gives a metal weak moments that the real one lacks, so this one's may not be real."]}, "run_times": {"this_property": ["r²SCAN single point with electric field gradients, 2 runs (4 atoms, spin-polarised): 85 s (8,192 k-points) and 3.8 min (21,296 k-points) on 16 vCPUs (Intel Xeon).", "r²SCAN single point (4 atoms, 4,500 k-points, spin-polarised): 4.8 min on 4 vCPUs (Intel Xeon).", "Together these used 1.7 vCPU-hours."]}}